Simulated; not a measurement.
{"material": "amorphous SiO₂/largely crystalline HfO₂ with an oxide layer of 50% Ge and 50% Rb, at 3.6×10¹⁴ cations/cm²", "family": "thinner and thicker dipole layers between amorphous silica and largely crystalline hafnia", "design": {"dopant": "Rb", "codopant": "Ge", "share": 50, "cations": 4}, "added_cations_1e14_per_cm2": {"Ge": 1.81, "Rb": 1.81}, "method": "Learned potentials made this structure. NEP89 quenched the two films, and PET-MAD relaxed them, and then, with every mass set to 25 u, melted the middle of the stack at 5000 K, held it at 3200 K for 4.5 ps, cooled it to 1400 K in 9 ps and then to 100 K, and relaxed it. r²SCAN at 500 eV (PAW, Γ point, dipole correction) then relaxed it for up to 12 steps, towards 0.12 eV/Å. Atoms tagged 0 stayed where the potentials put them, and those tagged 2 moved as one body. The undoped stacks' and crystalline oxides' values were calculated beforehand in the DFT code, with the same PAW files. A threshold shift is the vacuum step of a blank, which is the same stack with a layer of HfO₂, less this stack's. The blank's layer has as many cations as this one. What HSE06 adds to the blank is taken from a blank with eight. No cell was tested for whether bonds still join the silica to the hafnia.", "check_against_measurements": "At this dose the method failed its check. With La, Al and Y, mean shifts from the blank were 0.165 V off, where predicting no shift gives 0.166, though the three came out in the measured order. From the stack with no layer, which wasn't the check's zero, they were 0.05 V off. The measured values were interpolated or scaled from other doses, and the other elements and quantities are unchecked at this one. No measured shift was compared for Ge. No measured shift was compared for Rb.", "limits": "There is no silicon channel, gate metal or fixed charge, and the layer was put at the interface by hand. The potentials have no explicit long-range electrostatics. PET-MAD's energies favour large dipoles more than r²SCAN's do, so it probably exaggerates differences between layers. The slab's free faces can set its gap. The melt's height is fixed by an assumed volume for each oxide, which the added thickness mostly repeats.", "note": "This is one small glass. Its step scatters from glass to glass by 0.6 to 1.2 V, depending on the layer, so only the mean of many is a prediction. A state's shares are as the DFT code divides it among the atoms, and another division would give other shares.", "zero_of_the_shifts": "The blank only adds HfO₂ to HfO₂, which should shift nothing, yet its vacuum step lies 0.21 ± 0.05 V from that of the stack with no layer, for an unknown cause. So the zero of these shifts is unsure by about that much, and those from the blank were mostly more negative than the measured ones.", "threshold_shift_of_all_cells_V": {"mean": -0.811, "standard_error": 0.086, "cells": 125, "mean_from_the_stack_with_no_layer": -0.596}, "r2SCAN": {"vacuum_step_hafnia_less_silica_eV": -1.3, "slab_gap_eV": 3.556, "highest_filled_state_shares": {"O": 0.93, "Si": 0.05, "Hf": 0.0, "Rb": 0.02, "Ge": 0.0}, "lowest_empty_state_shares": {"O": 0.45, "Si": 0.01, "Hf": 0.51, "Rb": 0.02, "Ge": 0.01}, "threshold_shift_V": -0.111, "largest_force_left_eV_per_angstrom": 0.084, "dopants": {"Ge": {"effective_coordination_number": 4.24, "oxygen_bond_angstrom": 1.784, "share_of_its_oxygens_on_Si": 0.5, "share_of_its_oxygens_on_Hf": 0.5}, "Rb": {"effective_coordination_number": 4.69, "oxygen_bond_angstrom": 2.847, "share_of_its_oxygens_on_Si": 0.7, "share_of_its_oxygens_on_Hf": 0.4}}, "Si_O_Si_bridges": 45, "oxygens_on_one_Si": 6, "O_O_bonds": 0}, "structure_from_the_learned_potentials": {"cell_angstrom": [10.5, 10.5, 28.0], "elements": "O Si O Si O O Si Si O Si O Si O O O O Si O O O O Si Si O O O Si O O O O O Si O O O O Si O O O O Si O O Si Si Si O O O Si O O Si O O O O O O Si Si O O O O O Si Si Si Si O Hf O O Hf O O O Hf Hf O O O Hf O Hf O Hf O O Hf O O O O Hf O O O O O Hf Hf O O Hf Hf O O Hf Hf O Hf O O Hf O O O O O O O O Hf O Hf O Hf O O O O O O Hf O O O Hf Hf Hf Rb O O O O Ge Ge Rb O", "tags": "001110000111110001010111100110010101011101101011111100110110000000000011112222222112121111212222121111112121222222222121111222211122121211112111111111111", "positions_angstrom": [[10.264, 2.8, 5.485], [2.263, 7.018, 7.03], [4.921, 5.366, 12.2], [6.674, 1.685, 12.218], [3.818, 7.883, 11.101], [3.798, 2.827, 8.275], [10.419, 5.594, 7.525], [8.931, 3.667, 5.994], [3.517, 6.931, 6.027], [5.156, 8.468, 11.809], [4.017, 0.853, 9.914], [3.442, 2.36, 9.79], [7.574, 5.205, 12.232], [5.719, 9.52, 10.759], [2.628, 7.058, 8.61], [5.298, 7.05, 7.85], [6.586, 6.3, 8.443], [8.007, 2.556, 12.296], [7.691, 7.498, 8.508], [8.98, 6.578, 10.617], [1.378, 5.684, 6.846], [9.362, 2.899, 11.539], [6.099, 9.992, 14.15], [9.166, 2.48, 9.972], [1.084, 10.404, 11.194], [4.754, 1.205, 6.333], [3.985, 2.627, 6.67], [6.417, 1.422, 10.609], [10.446, 1.912, 12.202], [5.816, 10.239, 8.304], [1.142, 0.468, 6.116], [5.002, 9.058, 13.326], [9.658, 3.0, 8.555], [2.312, 1.588, 13.083], [2.437, 2.69, 6.122], [2.646, 4.296, 12.94], [10.167, 6.987, 8.302], [6.308, 5.865, 11.536], [4.128, 3.445, 10.753], [7.063, 3.184, 15.249], [7.506, 3.908, 5.208], [1.317, 8.004, 10.524], [5.535, 0.287, 9.834], [3.308, 9.922, 7.426], [9.916, 4.386, 11.722], [5.055, 7.336, 6.263], [0.656, 9.39, 9.993], [9.079, 7.542, 9.366], [6.256, 5.703, 9.913], [5.518, 2.409, 13.079], [9.553, 9.029, 9.888], [3.58, 4.65, 11.677], [1.452, 8.335, 6.522], [1.031, 9.946, 8.522], [2.652, 7.146, 10.225], [1.938, 2.242, 10.42], [5.306, 8.948, 6.04], [2.643, 5.636, 10.78], [6.375, 7.431, 11.917], [5.923, 6.235, 5.398], [10.247, 4.506, 8.708], [1.723, 9.815, 7.1], [6.281, 4.722, 5.969], [6.855, 5.044, 7.458], [4.933, 3.802, 6.041], [8.547, 2.899, 7.377], [9.44, 5.187, 6.304], [0.447, 2.175, 7.97], [0.943, 2.064, 6.401], [4.836, 10.209, 6.998], [1.395, 1.421, 11.725], [9.115, 5.78, 12.051], [1.059, 3.528, 15.123], [0.553, 9.115, 17.603], [0.567, 6.265, 22.729], [0.562, 8.707, 22.79], [9.317, 2.319, 22.368], [2.313, 6.314, 20.77], [4.062, 6.264, 22.727], [2.314, 1.067, 20.786], [2.313, 7.56, 22.359], [4.002, 3.746, 17.444], [6.985, 0.256, 12.993], [9.313, 9.039, 20.977], [2.228, 10.444, 17.2], [5.816, 2.319, 22.368], [3.961, 10.357, 19.139], [5.798, 1.166, 18.617], [2.21, 7.958, 17.029], [2.296, 6.468, 18.564], [5.81, 6.318, 20.769], [2.318, 2.642, 17.209], [0.566, 4.902, 21.252], [2.314, 3.785, 20.971], [7.565, 8.707, 22.792], [0.564, 3.464, 22.787], [7.615, 10.395, 19.028], [9.314, 7.563, 22.36], [7.627, 5.175, 19.108], [4.242, 7.577, 18.489], [9.415, 10.435, 17.11], [5.447, 2.297, 16.929], [4.089, 2.389, 18.996], [9.307, 6.452, 18.524], [4.064, 10.153, 21.268], [0.539, 10.415, 19.164], [9.317, 6.315, 20.773], [0.582, 3.774, 17.2], [7.565, 10.155, 21.27], [5.816, 3.789, 20.973], [7.565, 1.022, 22.745], [2.315, 2.317, 22.368], [0.564, 10.154, 21.269], [9.318, 3.785, 20.969], [7.568, 4.901, 21.25], [0.568, 1.02, 22.745], [4.062, 8.705, 22.788], [9.282, 1.333, 18.609], [4.065, 1.019, 22.744], [7.126, 9.223, 15.158], [0.511, 2.445, 18.871], [9.378, 2.624, 16.989], [7.459, 2.415, 18.616], [5.815, 9.043, 20.981], [7.568, 3.464, 22.783], [5.815, 1.071, 20.786], [5.813, 7.561, 22.359], [0.563, 7.648, 18.964], [7.738, 9.227, 17.124], [3.921, 3.191, 15.14], [4.064, 4.901, 21.252], [2.313, 9.04, 20.977], [7.291, 7.583, 18.22], [9.315, 1.066, 20.787], [9.452, 7.942, 17.031], [7.562, 6.266, 22.723], [5.743, 9.981, 17.329], [2.252, 1.341, 18.72], [0.547, 5.151, 18.953], [5.228, 0.585, 14.963], [4.064, 3.462, 22.784], [7.644, 3.774, 17.057], [3.866, 9.255, 17.49], [5.852, 6.255, 18.68], [9.355, 9.282, 13.084], [9.266, 5.124, 17.006], [2.371, 5.154, 17.072], [5.794, 4.955, 17.158], [4.015, 5.111, 19.109], [5.536, 2.352, 14.926], [2.404, 3.042, 14.155], [1.447, 6.392, 14.504], [9.724, 6.664, 13.171]]}, "structure_after_r2SCAN": {"cell_angstrom": [10.5, 10.5, 28.0], "elements": "O Si O Si O O Si Si O Si O Si O O O O Si O O O O Si Si O O O Si O O O O O Si O O O O Si O O O O Si O O Si Si Si O O O Si O O Si O O O O O O Si Si O O O O O Si Si Si Si O Hf O O Hf O O O Hf Hf O O O Hf O Hf O Hf O O Hf O O O O Hf O O O O O Hf Hf O O Hf Hf O O Hf Hf O Hf O O Hf O O O O O O O O Hf O Hf O Hf O O O O O O Hf O O O Hf Hf Hf Rb O O O O Ge Ge Rb O", "tags": "001110000111110001010111100110010101011101101011111100110110000000000011112222222112121111212222121111112121222222222121111222211122121211112111111111111", "positions_angstrom": [[10.264, 2.8, 5.485], [2.263, 7.018, 7.03], [4.825, 5.332, 12.175], [6.669, 1.59, 12.143], [3.76, 7.821, 11.011], [3.798, 2.827, 8.275], [10.419, 5.594, 7.525], [8.931, 3.667, 5.994], [3.517, 6.931, 6.027], [5.098, 8.384, 11.695], [4.015, 0.827, 9.914], [3.422, 2.32, 9.761], [7.488, 5.14, 12.211], [5.68, 9.464, 10.699], [2.628, 7.058, 8.61], [5.298, 7.05, 7.85], [6.586, 6.3, 8.443], [8.007, 2.445, 12.304], [7.691, 7.498, 8.508], [8.935, 6.495, 10.576], [1.378, 5.684, 6.846], [9.346, 2.879, 11.56], [5.991, 9.835, 13.991], [9.166, 2.5, 9.98], [1.019, 10.331, 11.158], [4.754, 1.205, 6.333], [3.985, 2.627, 6.67], [6.466, 1.366, 10.531], [10.478, 1.908, 12.163], [5.816, 10.239, 8.304], [1.142, 0.468, 6.116], [4.865, 8.938, 13.196], [9.658, 3.0, 8.555], [2.327, 1.392, 12.956], [2.437, 2.69, 6.122], [2.552, 4.139, 12.868], [10.167, 6.987, 8.302], [6.227, 5.794, 11.502], [4.078, 3.426, 10.71], [6.909, 2.947, 15.032], [7.506, 3.908, 5.208], [1.236, 7.939, 10.499], [5.527, 0.259, 9.814], [3.308, 9.922, 7.426], [9.855, 4.374, 11.809], [5.055, 7.336, 6.263], [0.608, 9.335, 9.956], [9.065, 7.508, 9.369], [6.218, 5.64, 9.88], [5.419, 2.275, 12.893], [9.509, 9.0, 9.876], [3.497, 4.591, 11.648], [1.452, 8.335, 6.522], [1.031, 9.946, 8.522], [2.572, 7.086, 10.208], [1.902, 2.168, 10.335], [5.306, 8.948, 6.04], [2.534, 5.589, 10.79], [6.324, 7.366, 11.825], [5.923, 6.235, 5.398], [10.247, 4.506, 8.708], [1.723, 9.815, 7.1], [6.281, 4.722, 5.969], [6.855, 5.044, 7.458], [4.933, 3.802, 6.041], [8.547, 2.899, 7.377], [9.44, 5.187, 6.304], [0.447, 2.175, 7.97], [0.943, 2.064, 6.401], [4.836, 10.209, 6.998], [1.371, 1.337, 11.629], [9.01, 5.764, 12.046], [0.838, 3.203, 14.888], [0.29, 8.629, 17.331], [0.286, 5.741, 22.44], [0.28, 8.182, 22.501], [9.035, 1.795, 22.078], [2.031, 5.79, 20.481], [3.781, 5.74, 22.438], [2.032, 0.542, 20.497], [2.031, 7.036, 22.07], [3.755, 3.306, 17.215], [6.925, 0.138, 12.898], [9.032, 8.515, 20.688], [1.965, 9.97, 16.895], [5.534, 1.794, 22.079], [3.672, 9.851, 18.857], [5.545, 0.702, 18.343], [1.943, 7.481, 16.772], [2.029, 5.997, 18.304], [5.529, 5.794, 20.48], [2.071, 2.179, 16.931], [0.285, 4.377, 20.963], [2.032, 3.26, 20.681], [7.283, 8.183, 22.503], [0.283, 2.939, 22.497], [7.355, 9.884, 18.736], [9.032, 7.038, 22.071], [7.343, 4.67, 18.812], [3.971, 7.105, 18.211], [9.173, 9.977, 16.824], [5.345, 1.985, 16.747], [3.827, 1.877, 18.714], [9.032, 5.991, 18.254], [3.782, 9.629, 20.979], [0.276, 9.92, 18.882], [9.035, 5.79, 20.484], [0.319, 3.316, 16.957], [7.284, 9.63, 20.981], [5.534, 3.265, 20.684], [7.284, 0.497, 22.456], [2.033, 1.792, 22.079], [0.282, 9.629, 20.98], [9.036, 3.26, 20.679], [7.286, 4.377, 20.96], [0.286, 0.495, 22.456], [3.781, 8.181, 22.499], [9.037, 0.853, 18.34], [3.784, 0.495, 22.454], [6.978, 8.968, 14.935], [0.264, 1.955, 18.597], [9.101, 2.178, 16.755], [7.23, 1.908, 18.441], [5.534, 8.519, 20.691], [7.286, 2.94, 22.494], [5.533, 0.546, 20.497], [5.532, 7.037, 22.07], [0.289, 7.164, 18.695], [7.499, 8.775, 16.892], [3.772, 2.95, 14.998], [3.782, 4.376, 20.962], [2.032, 8.515, 20.688], [7.048, 7.108, 17.977], [9.034, 0.541, 20.498], [9.181, 7.481, 16.774], [7.281, 5.742, 22.434], [5.457, 9.53, 17.039], [1.993, 0.852, 18.425], [0.289, 4.66, 18.694], [5.092, 0.413, 14.77], [3.782, 2.938, 22.495], [7.382, 3.342, 16.918], [3.6, 8.78, 17.21], [5.575, 5.819, 18.408], [9.4, 9.379, 13.175], [9.024, 4.676, 16.763], [2.118, 4.701, 16.825], [5.502, 4.569, 16.893], [3.743, 4.634, 18.852], [5.391, 2.157, 14.708], [2.269, 2.828, 14.013], [1.234, 6.088, 14.357], [9.554, 6.72, 13.143]]}, "run_times": ["melt and quench of 2 cells with the learned potential PET-MAD, 64 runs (153 atoms): 1,929 to 5,661 s each on 4 vCPUs (AMD EPYC, Intel Xeon).", "r²SCAN relaxation, 128 runs (153 atoms): 96 to 841 s each on 16 vCPUs (AMD EPYC, Intel Xeon).", "HSE06 single point, 4 runs (153 atoms): 446 to 728 s each on 16 vCPUs (AMD EPYC, Intel Xeon)."]}